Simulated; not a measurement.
{"material": "amorphous Zn₄₂Ge₃₀Si₂₀In₈ oxide", "nominal_atomic_percent": {"Ge": 11.81, "In": 3.15, "O": 60.63, "Si": 7.87, "Zn": 16.54}, "how_its_cells_were_made": "The learned potential PET-MAD-S 1.6 cooled 6 melts of about 102 atoms (starting temperature 3200 to 3900 K) at 71 to 87 K/ps, with its pressure corrected to DFT's, to 45% of their starting temperature, and then to 300 K in a few ps. VASP, in r²SCAN+rVV10 without spin, then relaxed each glass's atoms and volume at 0 K. Springs kept the hot anions from pairing. So fast a quench leaves more disorder than a real glass has, and the composition may really crystallise or unmix.", "cells": 6, "density": {"method": "The volume that VASP's r²SCAN+rVV10 gave after the learned potential's quench.", "known_error": "It was 4% from the measured density (root mean square) in 45 oxide glasses and dense films.", "g_per_cm3": 4.51}, "thermal_conductivity": {"method": "Calculated by the harmonic theory of Allen and Feldman, in r²SCAN+rVV10 without spin, by our plane-wave PAW DFT code. That relaxed each cell's atoms again at its volume, to 0.003 eV/Å, and found its force constants by perturbation theory, at 500 eV and Γ. They were interpolated to 4×4×4 wavevectors, with the long-ranged forces of the Born charges. A mode's diffusivity sums its couplings to the others by the heat flux, and we gave that sum's delta function a Gaussian's standard deviation of 1.1 meV, which is four spacings of the lower half of the modes. The modes have Bose–Einstein statistics, and the structure is frozen at every temperature. Anharmonicity, the long free paths of sound waves, any electrons' heat and a film's interfaces are left out.", "known_error": "It usually reads low, and it failed its check on films. For about 55 bulk oxide glasses at room temperature, it gave a median 0.8 of the measured value, and 0.65 to 1.1 for eight in ten. About a quarter of those were measured as diffusivities, which we multiplied by our own heat capacities. For 19 oxide and nitride films the median was 0.8 too, but that range was 0.5 to 1.6, and it predicted the changes between one laboratory's films no better than assuming none. In–Zn and In–Ga–Zn oxides read 0.45 to 0.75, and no oxide of Hf or Zr could be checked. Other temperatures are nearly unchecked, and the cold values can be much lower still, as Si₃N₄'s was at 100 K.", "numerical_tests": "In tests on three to fourteen oxide cells each, other k-points, a higher cutoff or HSE06 moved the value at 300 K by under 2%. Twice the atoms moved Al₂O₃'s by 2%, and SiO₂'s by −1 ± 8%. VASP's force constants, with our own sum, agreed within 3% in two cells.", "at_300_k_w_per_m_k": 0.654, "its_standard_error_over_the_cells": 0.01, "by_cell_at_300_k_w_per_m_k": {"1": 0.631, "2": 0.703, "3": 0.681, "4": 0.631, "5": 0.608, "6": 0.67}, "thermal_diffusivity_at_300_k_mm2_per_s": 0.284, "by_temperature_w_per_m_k": {"100 K": 0.4, "150 K": 0.509, "200 K": 0.577, "250 K": 0.622, "300 K": 0.654, "400 K": 0.695, "500 K": 0.718, "600 K": 0.733}}, "minimum_thermal_conductivity": {"method": "Cahill and Pohl's formula, for comparison, with the speeds of sound from Voigt's averages of VASP's r²SCAN+rVV10 elastic constants. For those a learned potential proposed how the ions follow a strain.", "known_error": "For about 75 oxides and nitrides, the value at 300 K was a median 1.0 times the measured one, and 0.7 to 1.6 for eight in ten. Such cells' Young's moduli average about a fifth under the measured ones, so the speeds are probably a tenth low.", "longitudinal_and_transverse_speeds_km_per_s": [4.78, 2.51], "at_300_k_w_per_m_k": 0.9, "at_high_temperature_w_per_m_k": 0.99}, "thermodynamics": {"method": "Our harmonic sums over the same r²SCAN+rVV10 modes of our DFT code, at constant volume.", "known_error": "They weren't checked against measurements. They leave out anharmonicity, expansion, the glass transition and the configurational entropy.", "heat_capacity_j_per_g_k": {"100 K": 0.226, "150 K": 0.326, "200 K": 0.403, "250 K": 0.464, "300 K": 0.511, "400 K": 0.576, "500 K": 0.616, "600 K": 0.641}, "vibrational_entropy_at_300_k_j_per_k_and_mole_of_atoms": 19.7, "zero_point_energy_mev_per_atom": 76.3}, "vibrations": {"method": "Our sums over the same harmonic r²SCAN+rVV10 modes and Allen–Feldman diffusivities of our DFT code, with the cells pooled. A participation ratio is 1 where all atoms share a mode's energy equally.", "known_error": "They weren't checked against measurements. In four cells of various glasses, VASP's wavenumbers agreed within about 5 cm⁻¹ (root mean square). So small a cell describes the lowest band poorly, and overstates a localised mode's participation ratio.", "columns": ["per cent of the modes", "their mean diffusivity in mm²/s", "per cent of the conductivity at 300 K", "their mean participation ratio at Γ", "per cent of the infrared intensity at Γ, by the Born charges of every cell"], "by_wavenumber_per_cm": {"0 to 100": [10.3, 0.532, 26.7, 0.28, 0.9], "100 to 200": [19.4, 0.386, 35.3, 0.37, 4.5], "200 to 300": [15.2, 0.273, 18.2, 0.4, 7.3], "300 to 400": [11.6, 0.173, 8.0, 0.32, 8.6], "400 to 500": [10.4, 0.148, 5.2, 0.24, 12.3], "500 to 600": [8.6, 0.131, 3.2, 0.19, 10.3], "600 to 700": [5.6, 0.084, 1.1, 0.11, 9.0], "700 to 800": [5.6, 0.083, 0.9, 0.08, 11.4], "800 to 900": [5.5, 0.078, 0.6, 0.07, 11.6], "900 to 1000": [4.8, 0.11, 0.6, 0.09, 14.6], "1000 to 1100": [2.6, 0.118, 0.3, 0.05, 7.8], "1100 to 1200": [0.5, 0.046, 0.0, 0.03, 1.8]}}, "dielectric_response": {"method": "Perturbation theory in r²SCAN+rVV10 by our DFT code, on a shifted 2×2×2 mesh, with the ions' part from the harmonic modes at Γ. One soft mode can dominate that part in a cell, so these are medians over every cell.", "known_error": "These weren't themselves checked against measurements. In 356 oxide cells both constants were a median 2% above those of a method in VASP, whose static constant erred by about 25% against measured oxides. That one was 1.6 to 1.8 times too high for five of nine films with much La or Zr, and only 0.4 to 0.6 of the four highest measured constants, those of Nb₂O₅, SrTa₂O₆, LaLuO₃ and a bismuth borate.", "electronic_dielectric_constant": 3.21, "static_dielectric_constant": 9.29, "mean_born_charges_e": {"Ge": 3.37, "In": 3.22, "O": -1.82, "Si": 3.25, "Zn": 2.11}}, "run_times": ["r²SCAN+rVV10 relaxation, perturbation theory with a field and Allen–Feldman sums in our DFT code, 6 runs (99 to 104 atoms): 510 to 679 s each on 16 vCPUs (AMD EPYC)."]}